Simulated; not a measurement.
{"material": "amorphous SiO₂/largely crystalline HfO₂ with an oxide layer of 75% Zr and 25% Y", "family": "dipole layers between amorphous silica and largely crystalline hafnia", "design": {"dopant": "Y", "codopant": "Zr", "share": 75}, "added_cations_1e14_per_cm2": {"Y": 1.81, "Zr": 5.44}, "method": "Learned potentials made this structure. NEP89 quenched the two films, and PET-MAD relaxed them, and then, with every mass set to 25 u, melted the middle of the stack at 5000 K, held it at 3200 K for 4.5 ps, cooled it to 1400 K in 9 ps and then to 100 K, and relaxed it. r²SCAN at 500 eV (PAW, Γ point, dipole correction) then relaxed it for up to 12 steps, towards 0.12 eV/Å. Atoms tagged 0 stayed where the potentials put them, and those tagged 2 moved as one body. The undoped stacks' and crystalline oxides' values were calculated beforehand in the DFT code, with the same PAW files. A threshold shift is the vacuum step of a blank, which is the same stack with a layer of HfO₂, less this stack's.", "check_against_measurements": "This method missed its check: for six elements, differences between mean shifts were 0.32 V off, where 0.25 was allowed and predicting no change gives 0.44. That supports a large change's direction, and not its size. The other quantities are unchecked. Measured with Y alone, in other stacks: −0.14 V for 0.1 nm of its oxide, and −0.22 V for 0.7 nm (Zheng et al., IEEE Transactions on Electron Devices, 2022). No measured shift was compared for Zr.", "limits": "There is no silicon channel, gate metal or fixed charge, and the layer was put at the interface by hand. The potentials have no explicit long-range electrostatics. PET-MAD's energies favour large dipoles more than r²SCAN's do, so it probably exaggerates differences between layers. The slab's free faces can set its gap. The melt's height is fixed by an assumed volume for each oxide, which the added thickness mostly repeats.", "note": "This is one small glass. Its step scatters from glass to glass by 0.6 to 1.2 V, depending on the layer, so only the mean of many is a prediction. A state's shares are as the DFT code divides it among the atoms, and another division would give other shares.", "zero_of_the_shifts": "The blank only adds HfO₂ to HfO₂, which should shift nothing, yet its vacuum step lies 0.26 ± 0.05 V from that of the stack with no layer, for an unknown cause. So the zero of these shifts is unsure by about that much, and those from the blank were mostly more negative than the measured ones. This layer's mean shift is negative from the blank and positive from the stack with no layer, so the calculation doesn't show which way it moves a threshold.", "threshold_shift_of_all_cells_V": {"mean": -0.12, "standard_error": 0.061, "cells": 127, "mean_from_the_stack_with_no_layer": 0.141}, "r2SCAN": {"vacuum_step_hafnia_less_silica_eV": -1.339, "slab_gap_eV": 3.915, "highest_filled_state_shares": {"O": 0.95, "Si": 0.05, "Hf": 0.0, "Zr": 0.0, "Y": 0.0}, "lowest_empty_state_shares": {"O": 0.31, "Si": 0.01, "Hf": 0.04, "Zr": 0.58, "Y": 0.07}, "threshold_shift_V": 0.072, "largest_force_left_eV_per_angstrom": 0.054, "dopants": {"Y": {"effective_coordination_number": 5.11, "oxygen_bond_angstrom": 2.249, "share_of_its_oxygens_on_Si": 0.36, "share_of_its_oxygens_on_Hf": 0.27}, "Zr": {"effective_coordination_number": 5.15, "oxygen_bond_angstrom": 2.088, "share_of_its_oxygens_on_Si": 0.32, "share_of_its_oxygens_on_Hf": 0.48}}, "Si_O_Si_bridges": 43, "oxygens_on_one_Si": 11, "O_O_bonds": 0}, "structure_from_the_learned_potentials": {"cell_angstrom": [10.5, 10.5, 29.0], "elements": "O O Si O O O O O O Si Si O Si Si Si O O O Si O O O Si O O O Si Si O O Si O O O Si O Si O O Si O O O O O Si O Si O Si Si O O Si Si Si O O O O O Si O O O O Si Si O O O O Hf O O Hf Hf O O Hf O O O Hf O O O O O O O O O Hf O O O Hf Hf O O Hf O Hf O O Hf O Hf O Hf O O O Hf O Hf Hf O O O O O Hf Hf O Hf Hf Hf Hf O O O O O O Hf O O O O Hf O O O Zr O O O Y Zr O Zr O O O O Zr O O O O O Zr O Y Zr", "tags": "01111011100000101111101111100001011011100010001001100011011011101101010121122121111122211211222211222111122221212111122222112112111111221122222211111111111111111111111", "positions_angstrom": [[4.499, 5.243, 7.932], [1.961, 2.676, 9.586], [6.948, 5.085, 10.964], [7.595, 9.181, 14.663], [1.89, 9.459, 16.369], [5.368, 9.921, 7.762], [6.788, 4.973, 12.586], [10.464, 6.989, 12.058], [9.253, 8.176, 10.006], [0.792, 3.009, 8.583], [7.914, 2.068, 6.308], [8.447, 5.785, 8.442], [2.76, 0.124, 5.568], [0.438, 2.083, 5.798], [9.247, 6.572, 9.652], [2.792, 8.955, 5.154], [4.081, 3.936, 10.325], [0.871, 9.46, 11.085], [2.486, 9.108, 10.935], [6.222, 10.03, 11.638], [7.377, 3.702, 10.226], [0.823, 3.657, 5.413], [5.0, 9.44, 12.546], [5.937, 1.181, 9.748], [9.083, 9.033, 12.576], [9.471, 3.634, 11.806], [1.724, 6.253, 10.546], [3.788, 9.513, 7.955], [1.086, 4.467, 7.864], [6.609, 2.054, 5.303], [2.963, 7.455, 5.985], [2.973, 6.137, 9.511], [4.731, 3.863, 5.678], [2.67, 2.429, 11.984], [4.344, 5.314, 9.505], [4.02, 1.155, 5.149], [2.596, 3.489, 10.819], [3.491, 9.828, 12.031], [8.34, 6.804, 14.249], [8.201, 5.135, 6.984], [9.337, 1.757, 5.555], [6.716, 5.608, 6.416], [0.352, 6.27, 9.623], [8.079, 3.522, 7.012], [2.84, 0.066, 7.187], [6.01, 0.874, 8.178], [5.144, 7.906, 12.897], [5.057, 2.26, 5.836], [9.622, 5.495, 6.214], [8.781, 2.883, 10.577], [6.612, 1.066, 11.224], [3.342, 8.028, 7.462], [1.396, 0.926, 5.108], [5.08, 5.308, 6.403], [0.393, 8.859, 16.203], [6.494, 10.33, 14.935], [7.493, 1.018, 7.499], [9.343, 4.902, 16.671], [8.2, 1.405, 11.008], [1.676, 6.366, 6.002], [5.726, 5.849, 10.214], [8.861, 8.366, 14.042], [9.838, 2.914, 9.346], [4.261, 6.503, 5.605], [3.222, 9.482, 9.52], [9.63, 9.849, 16.552], [0.707, 5.04, 6.352], [10.095, 8.456, 11.425], [0.707, 1.94, 7.38], [1.744, 4.803, 11.296], [5.08, 1.998, 7.448], [6.008, 2.027, 12.429], [9.114, 4.73, 22.353], [5.642, 5.156, 20.307], [1.966, 2.15, 19.709], [3.863, 2.144, 23.459], [7.363, 2.145, 23.461], [3.686, 2.127, 17.862], [5.612, 6.093, 23.834], [8.869, 1.23, 16.498], [8.892, 2.309, 19.985], [3.664, 7.442, 17.919], [5.164, 10.414, 13.919], [9.142, 9.042, 18.525], [0.359, 8.867, 22.077], [9.115, 3.288, 23.883], [3.862, 8.866, 22.074], [8.978, 4.995, 20.222], [5.786, 7.128, 15.949], [3.867, 6.145, 21.875], [1.984, 7.409, 19.826], [7.389, 1.198, 14.914], [7.357, 8.865, 22.076], [9.107, 9.979, 22.36], [7.361, 6.146, 21.875], [9.108, 0.845, 23.833], [2.389, 10.117, 20.232], [2.18, 8.911, 18.527], [5.61, 9.983, 22.364], [7.367, 3.616, 22.067], [2.112, 3.286, 23.877], [0.174, 1.216, 19.769], [5.72, 2.247, 19.268], [8.99, 3.794, 18.515], [9.204, 7.45, 19.796], [0.363, 6.147, 21.874], [5.615, 4.733, 22.352], [5.611, 0.848, 23.84], [0.359, 7.39, 23.464], [9.015, 10.204, 20.265], [3.861, 7.391, 23.463], [4.085, 4.702, 18.201], [9.107, 8.534, 23.888], [5.672, 7.549, 19.47], [0.138, 3.806, 15.493], [5.616, 10.361, 20.268], [7.286, 6.348, 19.768], [0.361, 2.143, 23.457], [2.11, 6.091, 23.83], [3.865, 3.615, 22.065], [2.111, 0.844, 23.83], [0.359, 0.896, 21.874], [7.6, 2.63, 17.378], [7.254, 1.028, 19.774], [7.357, 7.39, 23.464], [10.175, 2.145, 17.866], [0.364, 6.223, 19.824], [2.11, 9.978, 22.358], [3.92, 0.946, 19.689], [3.957, 6.194, 19.661], [3.915, 9.992, 18.199], [6.312, 4.662, 15.688], [0.443, 10.076, 18.692], [10.075, 1.96, 15.19], [3.868, 0.896, 21.876], [2.11, 8.534, 23.886], [2.29, 3.689, 18.382], [0.512, 4.927, 13.966], [7.358, 0.896, 21.877], [0.363, 3.616, 22.063], [5.608, 8.537, 23.892], [2.114, 4.73, 22.352], [9.111, 6.093, 23.832], [5.613, 3.29, 23.878], [10.339, 8.323, 14.778], [5.542, 3.304, 17.44], [2.67, 1.488, 14.608], [4.64, 4.031, 13.736], [8.339, 5.99, 10.916], [5.324, 6.116, 13.991], [3.935, 2.194, 13.415], [0.405, 4.624, 18.64], [5.459, 8.316, 17.542], [5.68, 10.001, 16.298], [7.218, 5.039, 18.185], [7.748, 0.002, 18.1], [1.806, 3.759, 16.492], [6.725, 3.216, 14.195], [2.39, 7.532, 11.335], [2.299, 4.952, 20.185], [8.498, 4.034, 14.362], [5.218, 2.306, 15.672], [0.302, 7.836, 17.52], [7.685, 6.037, 16.312], [7.642, 7.631, 17.718], [3.63, 0.639, 16.232], [9.436, 5.292, 12.908]]}, "structure_after_r2SCAN": {"cell_angstrom": [10.5, 10.5, 29.0], "elements": "O O Si O O O O O O Si Si O Si Si Si O O O Si O O O Si O O O Si Si O O Si O O O Si O Si O O Si O O O O O Si O Si O Si Si O O Si Si Si O O O O O Si O O O O Si Si O O O O Hf O O Hf Hf O O Hf O O O Hf O O O O O O O O O Hf O O O Hf Hf O O Hf O Hf O O Hf O Hf O Hf O O O Hf O Hf Hf O O O O O Hf Hf O Hf Hf Hf Hf O O O O O O Hf O O O O Hf O O O Zr O O O Y Zr O Zr O O O O Zr O O O O O Zr O Y Zr", "tags": "01111011100000101111101111100001011011100010001001100011011011101101010121122121111122211211222211222111122221212111122222112112111111221122222211111111111111111111111", "positions_angstrom": [[4.499, 5.243, 7.932], [1.937, 2.68, 9.612], [7.038, 5.07, 11.008], [8.066, 9.061, 14.764], [2.355, 9.438, 16.402], [5.368, 9.921, 7.762], [6.902, 4.957, 12.631], [10.883, 6.896, 11.864], [9.4, 8.133, 10.032], [0.792, 3.009, 8.583], [7.914, 2.068, 6.308], [8.447, 5.785, 8.442], [2.76, 0.124, 5.568], [0.438, 2.083, 5.798], [9.334, 6.523, 9.634], [2.792, 8.955, 5.154], [4.086, 3.89, 10.372], [1.106, 9.427, 11.084], [2.732, 9.078, 10.977], [6.463, 9.858, 11.565], [7.446, 3.658, 10.306], [0.823, 3.657, 5.413], [5.303, 9.277, 12.567], [5.972, 1.126, 9.765], [9.43, 8.85, 12.618], [9.615, 3.473, 11.789], [1.705, 6.284, 10.68], [3.788, 9.513, 7.955], [1.086, 4.467, 7.864], [6.609, 2.054, 5.303], [2.963, 7.455, 5.985], [2.952, 6.039, 9.585], [4.731, 3.863, 5.678], [2.62, 2.429, 12.026], [4.352, 5.275, 9.527], [4.02, 1.155, 5.149], [2.572, 3.493, 10.845], [3.802, 9.785, 12.062], [8.816, 6.686, 14.3], [8.201, 5.135, 6.984], [9.337, 1.757, 5.555], [6.716, 5.608, 6.416], [0.419, 6.198, 9.558], [8.079, 3.522, 7.012], [2.84, 0.066, 7.187], [6.01, 0.874, 8.178], [5.376, 7.74, 12.929], [5.057, 2.26, 5.836], [9.622, 5.495, 6.214], [8.844, 2.813, 10.553], [6.767, 0.918, 11.168], [3.342, 8.028, 7.462], [1.396, 0.926, 5.108], [5.08, 5.308, 6.403], [0.86, 8.842, 16.226], [6.933, 10.196, 14.936], [7.493, 1.018, 7.499], [9.713, 4.819, 16.637], [8.327, 1.293, 10.894], [1.676, 6.366, 6.002], [5.78, 5.758, 10.234], [9.308, 8.244, 14.109], [9.825, 2.925, 9.284], [4.261, 6.503, 5.605], [3.354, 9.518, 9.542], [10.108, 9.854, 16.568], [0.707, 5.04, 6.352], [10.354, 8.393, 11.366], [0.707, 1.94, 7.38], [1.742, 4.787, 11.377], [5.08, 1.998, 7.448], [6.214, 1.858, 12.412], [9.59, 4.755, 22.369], [6.109, 5.155, 20.32], [2.404, 2.172, 19.728], [4.339, 2.169, 23.475], [7.839, 2.17, 23.477], [4.148, 2.142, 17.927], [6.088, 6.118, 23.85], [9.282, 1.209, 16.504], [9.378, 2.32, 20.016], [4.124, 7.447, 17.976], [5.621, 10.195, 13.932], [9.597, 9.031, 18.542], [0.835, 8.892, 22.093], [9.591, 3.313, 23.899], [4.338, 8.891, 22.09], [9.445, 4.998, 20.222], [6.177, 7.092, 15.981], [4.343, 6.17, 21.891], [2.429, 7.424, 19.851], [7.782, 1.094, 14.899], [7.833, 8.89, 22.092], [9.583, 10.004, 22.376], [7.837, 6.171, 21.891], [9.584, 0.87, 23.849], [2.855, 10.138, 20.246], [2.65, 8.922, 18.552], [6.086, 10.008, 22.379], [7.843, 3.641, 22.083], [2.588, 3.311, 23.892], [0.639, 1.21, 19.782], [6.166, 2.274, 19.376], [9.453, 3.788, 18.527], [9.66, 7.45, 19.811], [0.839, 6.172, 21.89], [6.091, 4.758, 22.368], [6.087, 0.873, 23.856], [0.835, 7.414, 23.479], [9.473, 10.211, 20.276], [4.337, 7.416, 23.479], [4.525, 4.722, 18.229], [9.583, 8.559, 23.904], [6.135, 7.546, 19.512], [0.59, 3.781, 15.548], [6.1, 10.371, 20.279], [7.744, 6.336, 19.781], [0.837, 2.168, 23.473], [2.586, 6.116, 23.846], [4.341, 3.64, 22.081], [2.587, 0.869, 23.846], [0.835, 0.921, 21.89], [8.045, 2.566, 17.486], [7.735, 1.045, 19.781], [7.833, 7.415, 23.48], [10.627, 2.124, 17.866], [0.825, 6.23, 19.829], [2.586, 10.003, 22.374], [4.401, 0.947, 19.718], [4.417, 6.203, 19.691], [4.389, 9.998, 18.219], [6.647, 4.632, 15.691], [0.899, 10.052, 18.726], [10.464, 1.972, 15.2], [4.344, 0.921, 21.892], [2.586, 8.558, 23.902], [2.743, 3.697, 18.396], [0.783, 4.882, 13.968], [7.834, 0.921, 21.893], [0.839, 3.641, 22.079], [6.084, 8.562, 23.908], [2.59, 4.755, 22.368], [9.587, 6.118, 23.848], [6.089, 3.315, 23.894], [10.799, 8.276, 14.806], [6.009, 3.317, 17.559], [3.177, 1.306, 14.544], [4.89, 3.798, 13.796], [8.471, 5.938, 10.947], [5.466, 5.959, 14.097], [4.136, 2.07, 13.142], [0.858, 4.648, 18.607], [5.919, 8.308, 17.579], [6.138, 9.959, 16.324], [7.649, 5.007, 18.193], [8.195, -0.033, 18.116], [2.296, 3.757, 16.475], [6.944, 3.07, 14.252], [2.681, 7.515, 11.345], [2.744, 4.961, 20.193], [8.721, 3.916, 14.296], [5.732, 2.268, 15.851], [0.748, 7.817, 17.535], [8.038, 5.998, 16.305], [8.075, 7.592, 17.726], [4.146, 0.669, 16.256], [9.684, 5.092, 12.909]]}, "run_times": ["melt and quench of 2 cells with the learned potential PET-MAD, 64 runs (167 atoms): 2,131 to 6,857 s each on 4 vCPUs (AMD EPYC, Intel Xeon).", "r²SCAN relaxation, 127 runs (167 atoms): 118 to 1,053 s each on 16 vCPUs (AMD EPYC, Intel Xeon).", "HSE06 single point, 4 runs (167 atoms): 379 to 1,100 s each on 16 vCPUs (AMD EPYC)."]}